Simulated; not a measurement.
{"formula": "LiMnScCl6", "space_group": "P-31c", "property": "effective masses", "method": {"name": "r²SCAN+U without spin–orbit coupling or phonons, as the bare bands' conductivity masses, averaged over each edge's carriers at 300 K", "program": "The DFT code and BoltzTraP2 26.3.1"}, "notes": ["A carrier's mass is the harmonic mean over directions.", "The distance to the next band is the least at one k-point, among the states within 0.1 eV of the edge.", "The moments are held in their order, which a real crystal may have lost at 300 K. Another order, even of nearly the same energy, can halve or double a heavy mass.", "These masses can depend strongly on the U, and with the same U two codes differed by a quarter in one of our tests. Real carriers in such a crystal may hop as small polarons, which are left out.", "Coordinates of k are in the reciprocal axes of the conventional cell.", "The remaining notes are on the crystal's structure and ground state.", "In our tests on five chlorides and bromides, the gap in r²SCAN with a U was up to 1.5 eV too narrow.", "r²SCAN+U can choose the wrong magnetic order, or give one to a crystal that really has none."], "caution": "Some of these results are doubtful; see the notes after them.", "values": {"electron_mass_mₑ": 5.2, "electron_masses_by_direction_mₑ": {"in the ab plane": 3.8, "along c": 17}, "electron_density_of_states_mass_mₑ": 6.6, "effective_density_of_conduction_states_at_300_K_per_cm3": 4.2e+20, "conduction_bottom_at": "near k = (0.33, 0.33, 0.33)", "distance_to_the_next_conduction_band_of_its_spin_eV": 0.01, "hole_mass_mₑ": 6.7, "hole_masses_by_direction_mₑ": {"in the ab plane": 5.6, "along c": 11}, "hole_density_of_states_mass_mₑ": 9.9, "effective_density_of_valence_states_at_300_K_per_cm3": 7.8e+20, "valence_top_at": "L", "distance_to_the_next_valence_band_of_its_spin_eV": 0.0}, "structure": {"cell": {"a": 6.285, "c": 11.455}, "sites": [["Li", "2c", "1/3", "2/3", 0.25], ["Mn", "2b", 0, 0, 0], ["Sc", "2d", "2/3", "1/3", 0.25], ["Cl", "12i", 0.0062, 0.3407, 0.6263]], "relaxed_in": "r²SCAN+U (U = 1.7 eV on Mn)", "starting_structure": "a calculated one from the Alexandria database"}, "ground_state": {"method": "r²SCAN+U", "program": "dft", "energy_above_hull_meV_per_atom": 30, "magnetic_order": "antiferromagnetic"}, "notes_on_the_results": {"on_the_method": {"known_error": "We have no test on magnets or on bands as narrow as its electrons' and holes', whose masses depend strongly on the functional and the U, and whose real carriers often hop as small polarons."}}, "run_times": {"this_property": ["r²SCAN+U single point with band energies, 6 runs (18 atoms, 144 k-points, spin-polarised): from 15 s (bands at 4 k-points) to 87 s (bands at 260 k-points) on 16 vCPUs (Intel Xeon), summing to 4.9 min.", "BoltzTraP2, band interpolation and Boltzmann transport (18 atoms, 26 bands, 263 irreducible k-points): 10 s on 4 vCPUs (Intel Xeon).", "Together these used 79 vCPU-minutes."]}}